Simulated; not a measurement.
{"formula": "K2ZnCr4O14·2H2O", "space_group": "P-1", "property": "band gap", "method": {"name": "HSE06, without phonons or spin–orbit coupling, but for the values that name the coupling", "program": "dft", "known_error": "We have no test on chromates, and in our tests on 35 oxides of other early transition metals with wide gaps, HSE06 lay 1.0 eV above the measured edge of absorption on average."}, "notes": ["The chromate ion also absorbs light below this gap, by an excitation within the ion, so the gap is no edge of absorption.", "Coordinates of k are in the reciprocal axes of the conventional cell."], "values": {"band_gap_eV": 4.12, "gap_type": "indirect", "valence_top_at": "zone-boundary point k = (0.5, 0.5, 0.5)", "conduction_bottom_at": "zone-boundary point k = (0, 0, 0.5)", "least_direct_gap_eV": 4.16, "least_direct_gap_at": "zone-boundary point k = (0, 0, 0.5)", "band_gap_with_spin_orbit_eV": 4.12}, "structure": {"cell": {"a": 6.731, "b": 7.709, "c": 7.868, "alpha": 88.41, "beta": 80.95, "gamma": 64.11}, "sites": [["K", "2i", 0.2953, 0.2568, 0.3266], ["Zn", "1a", 0, 0, 0], ["Cr", "2i", 0.2552, 0.7972, 0.3388], ["Cr", "2i", 0.2776, 0.4964, 0.8408], ["O", "2i", 0.0291, 0.788, 0.4264], ["O", "2i", 0.151, 0.478, 0.6924], ["O", "2i", 0.166, 0.7132, 0.9259], ["O", "2i", 0.2045, 0.9516, 0.1863], ["O", "2i", 0.2426, 0.0475, 0.8323], ["O", "2i", 0.2815, 0.3407, 0.9831], ["O", "2i", 0.37, 0.8565, 0.4748], ["O", "2i", 0.4418, 0.5628, 0.2516], ["H", "2i", 0.1813, 0.0995, 0.7276], ["H", "2i", 0.2595, 0.1525, 0.8872]], "relaxed_in": "r²SCAN", "starting_structure": "a measured one from the Crystallography Open Database"}, "ground_state": {"method": "r²SCAN", "program": "dft", "energy_above_hull_meV_per_atom": 0, "band_gap_eV": 2.89, "magnetic_order": "none"}, "notes_on_the_results": {"notes": ["Spin–orbit coupling doesn't change the gap in r²SCAN on this structure, and so is taken not to change HSE06's."]}, "run_times": {"this_property": ["HSE06 single point with band energies (27 atoms, 36 k-points, bands at 8 k-points): 48 s on 16 vCPUs (AMD EPYC).", "r²SCAN+SOC single point with band energies (27 atoms, 36 k-points, with a search for the band edges over many further k-points): 28 s on 16 vCPUs (AMD EPYC).", "Together these used 20 vCPU-minutes.", "Of these, the runs added for a study of the band edges with spin–orbit coupling (methods run: r²SCAN+SOC) used 7.5 vCPU-minutes.", "A calculation may also rest on runs that weren't added for it."]}}